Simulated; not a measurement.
{"formula": "Y2Au2GeSi", "space_group": "P3m1", "property": "optical response and colour of a metal", "method": {"name": "r²SCAN", "program": "dft", "known_error": "In our tests on 21 metals, its reflectance near 633 nm missed the measured one by 4 percentage points in the median, but by 19 to 28 in copper, TiN and AuAl₂, and in an earlier test by 38 in VN."}, "notes": ["The spectrum is that of independent particles, without local fields or spin–orbit coupling. The free electrons' damping isn't calculated, but taken as 0.1 eV. The transitions between bands are smeared by 0.1 eV, and their lifetimes, which would smooth peaks and dips, are left out.", "A reflectance is a flat surface's at normal incidence, and the colour is that of its mirror reflection in daylight. They and ε are means over polarisations. The film is free-standing and has that mean ε, and the sunlight is AM1.5G. The sphere is far smaller than the wavelength, and a value for a range is a mean over photon energy.", "r²SCAN puts the filled d bands of Au too high, so any transitions from them begin too low, in a true metal by some tenths of an eV.", "The lowest plasmon is taken as the first energy at which ε₁ rises through zero with an ε₂ under 2, or under 5 if that zero is sharp. The strongest peak of energy loss can lie far higher. Over 8 eV ε₁ often grazes zero, so the plasmon can be many eV wide, and another zero could have counted. Its energy hasn't been tested against measurement."], "values": {"unscreened_plasma_energy_of_free_electrons_eV": 2.11, "least_unscreened_plasma_energy_over_polarisations_eV": 1.57, "polarisation_of_plasmon_and_onset": "across c", "lowest_plasmon_eV": 14.46, "interband_onset_eV": null, "reflectance_percent": {"450 nm": 49, "550 nm": 61, "633 nm": 63, "650 nm": 63}, "permittivity_at_633_nm": {"ε1": -1.0, "ε2": 28}, "interband_ε2": {"0.5 eV": 6.6, "0.75 eV": 8.7, "1 eV": 11, "1.25 eV": 28, "1.5 eV": 38, "2 eV": 27, "3 eV": 9.8, "5 eV": 9.7}, "plasmonic_quality_−ε1/ε2_at_633_nm": 0.04, "colour_CIELAB": {"L*": 82, "a*": -2, "b*": 10, "C*": 10}, "sunlight_absorbed_by_an_opaque_piece_percent": 45, "daylight_through_a_10_nm_film_percent": 20, "width_of_hyperbolic_range_eV": 0.0, "absorption_of_a_small_sphere_in_water_um2_per_um3": {"400 to 700 nm": 18, "700 to 1350 nm": 1.9}, "mean_interband_ε2_from_800_to_2500_nm": 18}, "structure": {"cell": {"a": 4.344, "c": 7.618}, "sites": [["Y", "1a", 0, 0, 0], ["Y", "1a", 0, 0, 0.499], ["Au", "1b", "1/3", "2/3", 0.2336], ["Au", "1c", "2/3", "1/3", 0.7223], ["Ge", "1b", "1/3", "2/3", 0.7844], ["Si", "1c", "2/3", "1/3", 0.2764]], "relaxed_in": "r²SCAN", "starting_structure": "a calculated one from the Open Quantum Materials Database"}, "ground_state": {"method": "r²SCAN", "program": "dft", "energy_above_hull_meV_per_atom": 9, "magnetic_order": "none"}, "notes_on_the_results": {"notes": ["The free electrons' plasma energy is 2.11 eV (2.3 across c and 1.6 along c). The plasmon is given for light polarised across c, where the crystal conducts best. That polarisation's ε₁ first rises through zero at 0.45 eV, but with an ε₂ of 13 that is too damped to count as a plasmon. The lowest zero that is sharp, or has little loss, is the plasmon at 14.46 eV.", "Up to 8 eV, the mean ε₂ of the transitions between bands has local peaks of 38 at 1.7 eV and 12 at 3.8 eV. For light polarised across c, the ε₂ of the transitions between bands is already over 1 at 0.3 eV, the lowest energy that is looked at, so no onset is given. A clear window, in which it stays under 1 just above the plasmon, is looked for only where the plasmon lies under 5 eV.", "At 633 nm, by axis, ε is 7.5 + 31i across c and −18 + 21i along c. Depending on the polarisation, it reflects 57% across c and 74% along c, a contrast of 16 points by the unrounded values.", "Between 0.5 and 5 eV, a small sphere of it in water absorbs with its most prominent peak at 3.17 eV, where its cross-section for each volume is 32 μm² per μm³ and ε is −1.0 + 6.8i for the polarisation that absorbs most. By 5 eV that cross-section has risen further, to 48. The sphere's plasmon needs ε₁ near −3.5 and a small ε₂.", "From 4.94 eV to 6.43 eV, ε₁ is negative for one polarisation and positive for another, and that is the widest of several such stretches. But to count as hyperbolic it has to be larger in size than ε₂ in both, and no such range is 0.05 eV wide. Within that stretch it comes nearest at 5.40 eV, where ε is −2.6 + 9.5i across c and 1.0 + 5.7i along c."]}, "run_times": {"this_property": ["r²SCAN single point with independent-particle optics (6 atoms, 576 k-points, 87 bands, k·p interpolation between the k-points): 1.9 min on 4 vCPUs (Intel Xeon)."]}}